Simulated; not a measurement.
{"formula": "HoRh2Si2", "space_group": "I4/mmm", "property": "relaxed structure and formation energy", "method": {"name": "r²SCAN", "program": "our DFT code", "known_error": "On compounds of trivalent lanthanides with 4f in the core in our tests, it missed measured volumes by 1.5% and five formation enthalpies by 0.1 eV per atom on average. Its competing phases and elements may have used one too. Put on one zero, their energies agreed within 0.13 meV per atom in nine of ten, but about one magnetic run in fifty ended in another state."}, "notes": ["A learned potential took the relaxation's first steps, and DFT finished it. No distortion of lower symmetry was looked for, except any that an order of spins or orbitals brings, so the crystal may be unstable against one.", "The hull is built from a list of measured and predicted phases of these elements, in the same method. Most of those were relaxed by a learned potential and then loosely by DFT, which in a few left the potential's cell as it was.", "The states at the Fermi level are averaged over about 0.1 eV.", "The formation energy is relative to hcp Ho (taken without spin, though weak 5d moments would lower it by about 20 meV per atom), fcc Rh and diamond Si.", "Our list of phases has no other structure of this formula, so none was compared.", "Ho is calculated as trivalent, with its 4f electrons held in the core, so their moment and levels are left out. Its PAW file is pslibrary's, regenerated with an added f projector that was set by agreement with VASP.", "Holding 4f in the core leaves false steps in formation energy from one lanthanide to the next. The energy above the hull mostly cancels these steps. A frozen 4f shell overstates the lanthanides' contraction. In our r²SCAN tests against measured cells, insulators' volumes were typically 2% too large with Pr or Nd and 1 to 2% too small with Dy to Tm, against 0.5% too large with Y, La or Lu."], "structure": {"cell": {"a": 4.028, "c": 9.914}, "sites": [["Ho", "2a", 0, 0, 0], ["Rh", "4d", 0, 0.5, 0.25], ["Si", "4e", 0, 0, 0.3782]], "relaxed_in": "r²SCAN", "before_relaxation": {"source": "a measured one from the Crystallography Open Database", "space_group": "I4/mmm", "cell": {"a": 4.015, "c": 9.89}, "sites": [["Ho", "2a", 0, 0, 0], ["Rh", "4d", 0, 0.5, 0.25], ["Si", "4e", 0, 0, 0.377]]}}, "values": {"formation_energy_eV_per_atom": -1.2, "energy_above_hull_meV_per_atom": 0, "band_gap_eV": 0.0, "states_at_fermi_level_per_eV_per_atom": 0.42, "unenhanced_sommerfeld_coefficient_mJ_per_K2_per_mol_of_atoms": 1.0, "density_g_per_cm3": 8.82, "volume_Å3_per_atom": 16.08, "magnetic_order_without_4f_moments": "none", "dimensions_of_bonding": 3, "is_polar": false, "nearest_neighbours_Å": {"Rh–Si": 2.38, "Ho–Si": 3.09}, "neighbours": {"Ho": "8 Si at 3.09 Å and 8 Rh at 3.19 Å", "Rh": "4 Si at 2.38 Å, 4 Rh at 2.85 Å and 4 Ho at 3.19 Å", "Si": "4 Rh at 2.38 Å, 1 Si at 2.42 Å and 4 Ho at 3.09 Å"}, "lowest_mixture_of_other_formulas": [{"formula": "HoRh3Si2", "space_group": "Imma", "share_of_atoms": 0.436, "formation_energy_eV_per_atom": -1.14, "structure_is_by_analogy": true}, {"formula": "Ho2Rh3Si5", "space_group": "Ibam", "share_of_atoms": 0.364, "formation_energy_eV_per_atom": -1.029, "structure_is_from": "the Materials Project"}, {"formula": "Ho3Rh4Si4", "space_group": "Immm", "share_of_atoms": 0.2, "formation_energy_eV_per_atom": -1.138, "structure_is_by_analogy": true}], "energy_above_that_mixture_meV_per_atom": -101}, "measured": ["Measured at an unlisted temperature: a = 4.015 Å and c = 9.890 Å (Felner and Nowik, Journal of Physics and Chemistry of Solids 45, 419, 1984; COD 1537991). The relaxed volume is 0.9% larger. In the measured cell, the relaxed fractional coordinates put every atom within 0.02 Å of its measured place.", "The measured magnetic order of its Ho atoms is antiferromagnetic, with k = (0, 0, 1), by neutron diffraction, at low temperature (quoted by Szytuła et al., Solid State Communications, 1984). The calculation holds the 4f electrons of Ho in the core, and so leaves out their moments.", "The measured Néel temperature of its Ho atoms is 29 K, from the magnetic susceptibility, on a single crystal (Dawczak-Dębicki et al., arXiv:2402.04072, 2024). The calculation holds the 4f electrons of Ho in the core, and so leaves out their moments.", "The measured direction of the moments of its Ho atoms is 28° from c, by neutron diffraction (quoted by Szytuła et al., Solid State Communications, 1984). The calculation holds the 4f electrons of Ho in the core, and so leaves out their moments.", "A real order can be non-collinear, or repeat over a longer distance than any of the few arrangements that are calculated.", "Measured: volume 15.94 Å³/atom (diffraction)."], "notes_on_the_results": {"notes": ["The relaxed crystal is itself among the listed phases, one from the Materials Project, and the Materials Project or the COD lists a sample in its space group.", "No lower state came from starting with parallel spins."]}, "run_times": {"relaxation_and_ground_state": ["Our DFT code, r²SCAN single point, 5 runs (5 atoms): from 5 s (400 k-points, light settings) to 8 s (400 k-points, spin-polarised, light settings) on 4 vCPUs (AMD EPYC), summing to 35 s.", "Our DFT code, r²SCAN relaxation, 2 runs (5 atoms): 10 s (512 k-points, 5 steps) and 12 s (1,125 k-points, 4 steps) on 4 vCPUs (AMD EPYC).", "Our DFT code, r²SCAN single point with band energies (5 atoms, 576 k-points, bands at 284 k-points): 13 s on 4 vCPUs (AMD EPYC).", "Together these used 4.7 vCPU-minutes."]}}